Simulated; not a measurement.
{"subject": "Diffusion of Ca along the (11-22)[1-100] symmetric tilt boundary of Ru (hcp)", "series": ["Solutes and the host's own atoms diffusing along the (11-22)[1-100] symmetric tilt boundary of Ru (hcp), in which the moving element changes", "Diffusion of Ca along grain boundaries of Ru (hcp), in which the boundary changes", "Diffusion of Ca along the (11-22)[1-100] symmetric tilt boundary of metals, in which the host changes"], "method": "Plane-wave PAW r²SCAN, at a cutoff of 450 eV, with no spin–orbit coupling, zero-point energy, tunnelling or entropy. The periodic cell has 176 sites and one defect, 10.1 Å from its images. Its size is fixed, as are the atoms at its second boundary, 12.7 Å away. The perfect crystal's cell has 96 sites, and meshes that are about as dense. A learned potential proposed the defect's forms and the hops between them, some of several atoms at once, within about 4.5 Å of the boundary. An optimiser of ours then relaxed on r²SCAN's forces the forms that might be lowest, and the forms and saddles of the lowest routes, aiming at 0.03 eV/Å, on 4 k-points and with a Gaussian smearing of 0.25 eV. Those runs had no spin. It passed by those of the host's hops that the potential, corrected by the case's DFT results, put about 0.3 eV or more under their route's top. Hops in which atoms pass from site to site in a ring round the cell were left out. Each relaxed hop was traced from end to end, in steps that move no atom by more than about 1 Å, so a short one may have no points but its ends and its top. No frequencies were calculated. Each energy is a single point on 25 k-points, with a search for lower electronic states, extrapolated from a smearing of 0.15 eV. There the program solves a few k-points and interpolates to the rest, and the search's trials take a coarser mesh. The other methods are such single points on r²SCAN's deciding structures, on 25 k-points, scaled to their own volume of Ru: PBEsol (360 eV, lengths × 0.9954) and RPBE (360 eV, lengths × 1.0116). Lengths, charges and moments are r²SCAN's. A route is a chain of hops that carries Ca on without end, at least partly along the named direction, and its migration barrier is its highest point over that defect's lowest form. A guest and its vacancy or extra atom travel together, within about half the cell's width, so routes on which they part are left out. Each activation energy counts from the lowest state in its own cell, so where the boundary binds the mover it can have a higher one than the crystal and still carry more. An activation energy adds the cost of forming that defect from the lowest state of Ca in the same cell, with the host's atoms taken from or given to the perfect crystal.", "known_errors": "In random cases without a gap, a second search, twice as hard and on another potential, changed the easiest direction's value by 0.03 eV on average (2% of the mean value), and by over 0.1 eV in 4 of 32, and the other direction's by 0.02 eV on average (1% of the mean value), and by over 0.1 eV in 3 of 32. In tests, mostly of metals' grain boundaries, a new search in a cell of about twice the area changed the easiest direction's value by 0.15 eV on average (8% of the mean value), and by over 0.1 eV in 7 of 12, and the other direction's by 0.13 eV on average (6% of the mean value), and by over 0.1 eV in 3 of 11. One ordered boundary or interface at 0 K isn't a real one, which is more disordered and has many routes.", "lab_check": "This sort missed its lab check, of activation energies in metals. Differences between guests in one metal were off by 0.41 eV, or 148% of their measured size. Differences between metals' self-diffusion were off by 0.50 eV, or 54% of their measured size. Most guests' measurements are of the triple product, which includes segregation, and were compared with the route's top over the guest in the perfect crystal. The median of three of our higher-energy boundaries stood for a polycrystal. Each was taken in its easiest direction, though a real polycrystal needs the harder ones too.", "clean_boundary": {"method": "r²SCAN", "crystal": "hcp", "disorientation_deg": 64.8, "energy_J_m2": 0.768, "excess_volume_A": 0.13, "work_of_separation_J_m2": 6.07, "roomiest_hole_radius_A": 2.03, "roomiest_hole_radius_in_the_bulk_A": 1.89, "repeat_in_coincidence_cells": 1, "found_by": "A search of 2,347 trials on interatomic potentials, ranked by the learned PET-MAD, varied the grains' slide, the boundary's number of atoms and its repeat, at the crystal's composition. r²SCAN relaxed the lowest candidates, and this is the lowest of those that ended soundly, or the simplest that ties with it."}, "in_the_perfect_crystal": [{"defect": "Ca on a site", "searched": {"PET-MAD": {"starts": 5, "forms": 1}, "r²SCAN": {"forms": 1}}, "forms": [{"form": "A", "Ca": {"neighbours_A": {"Ru": [2.74, 2.74, 2.74, 2.74, 2.74, 2.74, 2.78, 2.78, 2.78, 2.78, 2.79, 2.79]}, "next_atom_beyond_those_A": 3.76, "Voronoi_volume_A3": 14.9, "from_the_nearest_Ru_site_A": 0.0, "Bader_charge_e": 1.14}, "over_the_lowest_form_eV": {"r²SCAN": 0.0}}], "lowest_form_over_the_lowest_state_of_Ca_here_eV": {"r²SCAN": 0.0, "PBEsol": 0.0, "RPBE": 0.0}}, {"defect": "Ca in place of Ru, with one Ru vacancy", "searched": {"PET-MAD": {"starts": 40, "forms": 9, "paths": 35}, "r²SCAN": {"forms": 4, "paths": 3, "further_tops_looked_at": 1}}, "forms": [{"form": "A", "Ca": {"neighbours_A": {"Ru": [2.62, 2.62, 2.63, 2.63, 2.82, 2.82, 2.91, 3.03, 3.03, 3.09, 3.09]}, "next_atom_beyond_those_A": 3.41, "Voronoi_volume_A3": 17.4, "from_the_nearest_Ru_site_A": 0.53, "Bader_charge_e": 1.17}, "emptiest_Ru_site_before_it_was_emptied": {"neighbours_A": {"Ru": [2.64, 2.64, 2.64, 2.64, 2.64, 2.64, 2.7, 2.7, 2.7, 2.7, 2.7, 2.7]}, "next_atom_beyond_those_A": 3.78, "Voronoi_volume_A3": 13.5}, "nearest_atom_to_that_site_now_A": 2.11, "Ca_to_that_A": 2.11, "over_the_lowest_form_eV": {"r²SCAN": 0.0}}, {"form": "B", "Ca": {"neighbours_A": {"Ru": [2.63, 2.63, 2.66, 2.67, 2.76, 2.76, 2.94, 2.94, 2.97, 2.99, 3.18]}, "next_atom_beyond_those_A": 3.42, "Voronoi_volume_A3": 17.1, "from_the_nearest_Ru_site_A": 0.45, "Bader_charge_e": 1.17}, "emptiest_Ru_site_before_it_was_emptied": {"neighbours_A": {"Ru": [2.64, 2.64, 2.64, 2.64, 2.64, 2.64, 2.7, 2.7, 2.7, 2.7, 2.7, 2.7]}, "next_atom_beyond_those_A": 3.78, "Voronoi_volume_A3": 13.5}, "nearest_atom_to_that_site_now_A": 2.25, "Ca_to_that_A": 2.25, "over_the_lowest_form_eV": {"r²SCAN": 0.14}}, {"form": "C", "Ca": {"neighbours_A": {"Ru": [2.74, 2.74, 2.74, 2.74, 2.74, 2.75, 2.78, 2.78, 2.79, 2.79, 2.79, 2.79]}, "next_atom_beyond_those_A": 3.75, "Voronoi_volume_A3": 14.9, "from_the_nearest_Ru_site_A": 0.01, "Bader_charge_e": 1.14}, "emptiest_Ru_site_before_it_was_emptied": {"neighbours_A": {"Ru": [2.64, 2.64, 2.64, 2.64, 2.64, 2.64, 2.7, 2.7, 2.7, 2.7, 2.7, 2.7]}, "next_atom_beyond_those_A": 3.78, "Voronoi_volume_A3": 13.5}, "nearest_atom_to_that_site_now_A": 2.61, "Ca_to_that_A": 4.67, "over_the_lowest_form_eV": {"r²SCAN": 0.77}}], "lowest_form_over_the_lowest_state_of_Ca_here_eV": {"r²SCAN": 1.99, "PBEsol": 2.18, "RPBE": 1.84}, "main_hops": [{"hop": 1, "between_forms": ["B", "B"], "atoms_that_move_A": [["Ca", 1.8]], "Ca_at_the_top": {"neighbours_A": {"Ru": [2.5, 2.52, 2.53, 2.59, 2.96, 2.97, 2.97, 2.97]}, "next_atom_beyond_those_A": 3.5, "Voronoi_volume_A3": 18.1, "Bader_charge_e": 1.16}, "top_over_its_two_ends_eV": {"r²SCAN": [0.23, 0.23]}, "top_over_the_lowest_form_eV": {"r²SCAN": 0.37}}, {"hop": 2, "between_forms": ["B", "one that isn't listed"], "atoms_that_move_A": [["Ru", 2.57]], "Ru_at_the_top": {"neighbours_A": {"Ru": [2.39, 2.44, 2.44, 2.55, 2.78, 2.78, 2.85, 2.85]}, "next_atom_beyond_those_A": 3.26, "Voronoi_volume_A3": 16.6, "Bader_charge_e": 0.0}, "top_over_the_lowest_form_eV": {"r²SCAN": 2.34}}, {"hop": 3, "between_forms": ["B", "C"], "atoms_that_move_A": [["Ru", 2.59]], "Ru_at_the_top": {"neighbours_A": {"Ru": [2.39, 2.44, 2.44, 2.57]}, "next_atom_beyond_those_A": 2.83, "Voronoi_volume_A3": 16.8, "Bader_charge_e": 0.01}, "top_over_its_two_ends_eV": {"r²SCAN": [2.2, 1.57]}, "top_over_the_lowest_form_eV": {"r²SCAN": 2.34}}], "lowest_route_in_any_direction": {"hops_in_a_repeat": 6, "repeat_A": 2.7, "highest_hop": 3, "migration_barrier_eV": {"r²SCAN": 2.34, "PBEsol": 2.44, "RPBE": 2.18}}}, {"defect": "Ca as an interstitial, or on a site beside an interstitial Ru atom", "not_calculated": "The learned potential put this defect's forms, and any routes that it found, over 1 eV above another's."}], "at_the_boundary": [{"defect": "Ca on a site", "searched": {"PET-MAD": {"starts": 20, "forms": 4}, "r²SCAN": {"forms": 1}}, "forms": [{"form": "A", "Ca": {"height_A": 0.0, "neighbours_A": {"Ru": [2.73, 2.78, 2.78, 2.79, 2.79, 2.8, 2.8, 2.82, 2.82, 2.84, 2.84, 2.85]}, "next_atom_beyond_those_A": 3.67, "Voronoi_volume_A3": 15.8, "from_the_nearest_Ru_site_A": 0.13, "Bader_charge_e": 1.17}, "over_the_lowest_form_eV": {"r²SCAN": 0.0}}], "lowest_form_over_the_lowest_state_of_Ca_here_eV": {"r²SCAN": 0.0, "PBEsol": 0.0, "RPBE": 0.0}}, {"defect": "Ca in place of Ru, with one Ru vacancy", "searched": {"PET-MAD": {"starts": 164, "forms": 128, "paths": 535}, "r²SCAN": {"forms": 14, "paths": 12, "further_tops_looked_at": 5}}, "forms": [{"form": "A", "Ca": {"height_A": 0.0, "neighbours_A": {"Ru": [2.6, 2.65, 2.7, 2.9, 2.9, 2.98, 2.98]}, "next_atom_beyond_those_A": 3.3, "Voronoi_volume_A3": 19.3, "from_the_nearest_Ru_site_A": 1.25, "Bader_charge_e": 1.24}, "emptiest_Ru_site_before_it_was_emptied": {"height_A": 1.25, "neighbours_A": {"Ru": [2.5, 2.61, 2.63, 2.65, 2.65, 2.67, 2.67, 2.67, 2.68, 2.75, 2.76]}, "next_atom_beyond_those_A": 3.64, "Voronoi_volume_A3": 13.8}, "nearest_atom_to_that_site_now_A": 1.26, "Ca_to_that_A": 1.26, "over_the_lowest_form_eV": {"r²SCAN": 0.0}}, {"form": "B", "Ca": {"height_A": 1.98, "neighbours_A": {"Ru": [2.64, 2.65, 2.66, 2.69, 2.79, 2.81, 2.99, 2.99, 3.07, 3.13, 3.27, 3.29]}, "next_atom_beyond_those_A": 3.63, "Voronoi_volume_A3": 17.8, "from_the_nearest_Ru_site_A": 0.6, "Bader_charge_e": 1.19}, "emptiest_Ru_site_before_it_was_emptied": {"height_A": 1.25, "neighbours_A": {"Ru": [2.5, 2.61, 2.63, 2.65, 2.65, 2.67, 2.67, 2.67, 2.68, 2.75, 2.76]}, "next_atom_beyond_those_A": 3.64, "Voronoi_volume_A3": 13.8}, "nearest_atom_to_that_site_now_A": 2.08, "Ca_to_that_A": 2.08, "over_the_lowest_form_eV": {"r²SCAN": 1.17}}, {"form": "C", "Ca": {"height_A": 1.17, "neighbours_A": {"Ru": [2.56, 2.74, 2.76, 2.76, 2.76, 2.78, 2.79, 2.79, 2.83, 2.84, 2.89]}, "next_atom_beyond_those_A": 3.52, "Voronoi_volume_A3": 15.7, "from_the_nearest_Ru_site_A": 0.12, "Bader_charge_e": 1.15}, "emptiest_Ru_site_before_it_was_emptied": {"height_A": 2.32, "neighbours_A": {"Ru": [2.61, 2.65, 2.65, 2.65, 2.66, 2.67, 2.68, 2.69, 2.71, 2.72, 2.73, 2.73]}, "next_atom_beyond_those_A": 3.73, "Voronoi_volume_A3": 13.6}, "nearest_atom_to_that_site_now_A": 2.48, "Ca_to_that_A": 4.6, "over_the_lowest_form_eV": {"r²SCAN": 2.13}}, {"form": "D", "Ca": {"height_A": 1.18, "neighbours_A": {"Ru": [2.55, 2.72, 2.73, 2.75, 2.76, 2.77, 2.79, 2.8, 2.8, 2.83, 2.87]}, "next_atom_beyond_those_A": 3.53, "Voronoi_volume_A3": 15.4, "from_the_nearest_Ru_site_A": 0.1, "Bader_charge_e": 1.13}, "emptiest_Ru_site_before_it_was_emptied": {"height_A": 1.25, "neighbours_A": {"Ru": [2.5, 2.61, 2.63, 2.65, 2.65, 2.67, 2.67, 2.67, 2.68, 2.75, 2.76]}, "next_atom_beyond_those_A": 3.64, "Voronoi_volume_A3": 13.8}, "nearest_atom_to_that_site_now_A": 2.36, "Ca_to_that_A": 3.59, "over_the_lowest_form_eV": {"r²SCAN": 2.31}}], "lowest_form_over_the_lowest_state_of_Ca_here_eV": {"r²SCAN": 0.61, "PBEsol": 0.75, "RPBE": 0.52}, "main_hops": [{"hop": 1, "between_forms": ["A", "D"], "atoms_that_move_A": [["Ru", 2.58], ["Ca", 1.19]], "Ca_at_the_top": {"height_A": 1.04, "neighbours_A": {"Ru": [2.56, 2.65, 2.68, 2.78, 2.82, 2.83, 2.85, 2.86, 2.86, 2.86, 2.88]}, "next_atom_beyond_those_A": 3.33, "Voronoi_volume_A3": 15.9, "Bader_charge_e": 1.15}, "top_over_its_two_ends_eV": {"r²SCAN": [2.95, 0.64]}, "top_over_the_lowest_form_eV": {"r²SCAN": 2.95}}, {"hop": 2, "between_forms": ["one that isn't listed", "one that isn't listed"], "atoms_that_move_A": [["Ru", 2.78], ["Ca", 2.15]], "Ca_at_the_top": {"height_A": 2.08, "neighbours_A": {"Ru": [2.69, 2.7, 2.71, 2.74, 2.77, 2.78, 2.85, 2.88, 2.9, 2.92, 3.03, 3.07]}, "next_atom_beyond_those_A": 3.49, "Voronoi_volume_A3": 16.2, "Bader_charge_e": 1.17}, "top_over_the_lowest_form_eV": {"r²SCAN": 3.22}}, {"hop": 3, "between_forms": ["one that isn't listed", "one that isn't listed"], "atoms_that_move_A": [["Ru", 2.87]], "Ru_at_the_top": {"height_A": 1.97, "neighbours_A": {"Ru": [2.35, 2.54, 2.55, 2.72, 2.8, 2.82, 2.92], "Ca": [2.53]}, "next_atom_beyond_those_A": 3.31, "Voronoi_volume_A3": 16.7, "Bader_charge_e": -0.09}, "top_over_the_lowest_form_eV": {"r²SCAN": 3.3}}, {"hop": 4, "between_forms": ["one that isn't listed", "B"], "atoms_that_move_A": [["Ru", 2.96]], "Ru_at_the_top": {"height_A": 1.09, "neighbours_A": {"Ru": [2.4, 2.52, 2.57, 2.62, 2.92, 2.95, 3.08, 3.08], "Ca": [2.48]}, "next_atom_beyond_those_A": 3.49, "Voronoi_volume_A3": 17.1, "Bader_charge_e": -0.09}, "top_over_the_lowest_form_eV": {"r²SCAN": 3.32}}, {"hop": 5, "between_forms": ["B", "C"], "atoms_that_move_A": [["Ru", 2.51], ["Ca", 2.03]], "Ca_at_the_top": {"height_A": 1.25, "neighbours_A": {"Ru": [2.65, 2.68, 2.69, 2.71, 2.73, 2.76, 2.93, 2.97, 3.03, 3.1, 3.18]}, "next_atom_beyond_those_A": 3.48, "Voronoi_volume_A3": 16.9, "Bader_charge_e": 1.18, "moment_muB": -0.0}, "top_over_its_two_ends_eV": {"r²SCAN": [2.15, 1.19]}, "top_over_the_lowest_form_eV": {"r²SCAN": 3.33}}], "lowest_route_along_[1-100]": {"hops_in_a_repeat": 24, "repeat_A": {"[1-100]": 4.68, "[11-2-3]": 5.05}, "highest_hop": 5, "migration_barrier_eV": {"r²SCAN": 3.33, "PBEsol": 3.48, "RPBE": 3.17}}, "lowest_route_along_[11-2-3]": {"hops_in_a_repeat": 8, "repeat_A": {"[1-100]": 0.0, "[11-2-3]": 5.05}, "highest_hop": 1, "migration_barrier_eV": {"r²SCAN": 2.95, "PBEsol": 3.01, "RPBE": 2.81}}}, {"defect": "Ca as an interstitial, or on a site beside an interstitial Ru atom", "not_calculated": "The learned potential put this defect's forms, and any routes that it found, over 1 eV above another's."}], "result": {"in the perfect crystal": {"carried_in_r²SCAN_by": "Ca in place of Ru, with one Ru vacancy", "activation_energy_eV": {"r²SCAN": 4.33, "PBEsol": 4.62, "RPBE": 4.02}}, "along [1-100]": {"carried_in_r²SCAN_by": "Ca in place of Ru, with one Ru vacancy", "activation_energy_eV": {"r²SCAN": 3.94, "PBEsol": 4.23, "RPBE": 3.69}}, "along [11-2-3]": {"carried_in_r²SCAN_by": "Ca in place of Ru, with one Ru vacancy", "activation_energy_eV": {"r²SCAN": 3.57, "PBEsol": 3.75, "RPBE": 3.33}}, "easiest_top_over_the_lowest_state_in_the_perfect_crystal_eV": {"r²SCAN": 2.78, "PBEsol": 2.95, "RPBE": 2.56}, "easiest_direction_less_the_perfect_crystal_eV": {"r²SCAN": -0.77, "PBEsol": -0.87, "RPBE": -0.69}, "with_the_segregation_energy_counted": {"about": "That difference plus the segregation energy is the change in the activation energy of the flux of Ca, while it's dilute and in equilibrium with the perfect crystal. A strongly bound one soon fills its sites, and then gains less.", "easiest_direction_less_the_perfect_crystal_eV": {"r²SCAN": -1.56, "PBEsol": -1.67, "RPBE": -1.46}, "agreement": "The methods agree on the sign. In r²SCAN, PBEsol and RPBE that flux has a lower activation energy along the boundary. They span 0.21 eV, or 13% of the largest."}, "log10_rates": {"about": "The common logarithm of (kT/h) exp(−E/kT), per second, with that activation energy as E. The prefactor is assumed, and entropies and correlation are left out, so it may be off by a few powers of ten.", "at_100_C": {"easiest direction": {"r²SCAN": -35.3, "PBEsol": -37.8, "RPBE": -32.1, "spread": 5.7}, "perfect crystal": {"r²SCAN": -45.6, "PBEsol": -49.5, "RPBE": -41.4, "spread": 8.1}}, "at_400_C": {"easiest direction": {"r²SCAN": -13.6, "PBEsol": -14.9, "RPBE": -11.8, "spread": 3.1}, "perfect crystal": {"r²SCAN": -19.3, "PBEsol": -21.4, "RPBE": -17.0, "spread": 4.4}}}}, "structures": {"of": "Ca in place of Ru, with one Ru vacancy, at the boundary, relaxed in r²SCAN", "cell_A": [[9.3673, 5.0477, 0.0], [0.0, 10.0955, 0.0], [0.0, 0.0, 25.3809]], "boundary_at_z_A": 12.69, "symbols": "Ru Ru Ru Ru Ru Ru Ru Ru Ru Ru Ru Ru Ru Ru Ru Ru Ru Ru Ru Ru Ru Ru Ru Ru Ru Ru Ru Ru Ru Ru Ru Ru Ru Ru Ru Ru Ru Ru Ru Ru Ru Ru Ru Ru Ru Ru Ru Ru Ru Ru Ru Ru Ru Ru Ru Ru Ru Ru Ru Ru Ru Ru Ru Ru Ru Ru Ru Ru Ru Ru Ru Ru Ru Ru Ru Ru Ru Ru Ru Ru Ru Ru Ru Ru Ru Ru Ru Ru Ru Ru Ru Ru Ru Ru Ru Ru Ru Ru Ru Ru Ru Ru Ru Ru Ru Ru Ru Ru Ru Ru Ru Ru Ru Ru Ru Ru Ru Ru Ru Ru Ru Ru Ru Ru Ru Ru Ru Ru Ru Ru Ru Ru Ru Ru Ru Ru Ru Ru Ru Ru Ru Ru Ru Ru Ru Ru Ru Ru Ru Ru Ru Ru Ru Ru Ru Ru Ru Ru Ru Ru Ru Ru Ru Ru Ru Ru Ru Ru Ru Ru Ru Ru Ru Ru Ca", "lowest_form_A": [[0.76, 2.33, 0.0], [1.58, 4.86, 0.0], [3.11, 3.06, 1.25], [3.92, 0.54, 1.25], [3.11, 3.06, 24.13], [3.92, 0.54, 24.13], [0.76, 7.38, 0.0], [1.58, 9.9, 0.0], [3.11, 8.11, 1.25], [3.92, 5.59, 1.25], [3.11, 8.11, 24.13], [3.92, 5.59, 24.13], [5.45, 7.38, 0.0], [6.26, 9.9, 0.0], [7.79, 8.11, 1.25], [8.6, 5.59, 1.25], [7.79, 8.11, 24.13], [8.6, 5.59, 24.13], [5.45, 12.43, 0.0], [6.26, 14.95, 0.0], [7.79, 13.16, 1.25], [8.6, 10.64, 1.25], [7.79, 13.16, 24.13], [8.6, 10.64, 24.13], [1.58, 1.25, 2.33], [0.76, 3.77, 2.33], [3.91, 1.97, 3.51], [3.12, 4.5, 3.51], [1.56, 2.69, 4.63], [0.79, 0.17, 4.63], [3.9, 3.43, 5.79], [3.12, 0.91, 5.79], [0.78, 1.62, 6.91], [1.56, 4.14, 6.92], [3.12, 2.35, 8.09], [3.9, 4.87, 8.08], [0.8, 3.08, 9.25], [1.57, 0.56, 9.2], [3.91, 1.27, 10.37], [3.08, 3.79, 10.39], [0.72, 4.56, 11.42], [4.08, 2.66, 12.69], [3.22, 0.08, 12.69], [0.72, 4.56, 13.96], [3.08, 3.79, 15.0], [3.91, 1.27, 15.01], [0.8, 3.08, 16.13], [1.57, 0.56, 16.17], [3.12, 2.35, 17.29], [3.9, 4.87, 17.3], [0.78, 1.62, 18.47], [1.56, 4.14, 18.46], [3.91, 3.43, 19.59], [3.12, 0.91, 19.6], [1.56, 2.69, 20.75], [0.78, 0.17, 20.75], [3.91, 1.97, 21.87], [3.12, 4.5, 21.87], [0.76, 3.77, 23.05], [1.58, 1.25, 23.06], [1.58, 6.3, 2.33], [0.76, 8.82, 2.33], [3.9, 7.02, 3.51], [3.12, 9.54, 3.51], [1.56, 7.74, 4.62], [0.78, 5.22, 4.63], [3.9, 8.48, 5.78], [3.12, 5.94, 5.8], [0.78, 6.67, 6.91], [1.56, 9.2, 6.94], [3.13, 7.4, 8.06], [3.9, 9.93, 8.06], [0.78, 8.12, 9.18], [1.57, 5.58, 9.19], [3.9, 6.3, 10.36], [3.1, 8.83, 10.36], [1.58, 7.02, 11.44], [0.81, 9.51, 11.47], [3.95, 7.7, 12.69], [3.1, 5.18, 12.69], [1.58, 7.02, 13.94], [0.81, 9.5, 13.91], [3.1, 8.83, 15.02], [3.9, 6.3, 15.02], [0.78, 8.12, 16.2], [1.57, 5.59, 16.19], [3.13, 7.4, 17.32], [3.9, 9.93, 17.32], [0.78, 6.67, 18.47], [1.56, 9.2, 18.45], [3.9, 8.48, 19.6], [3.12, 5.94, 19.58], [1.56, 7.74, 20.76], [0.78, 5.22, 20.75], [3.91, 7.02, 21.87], [3.12, 9.54, 21.87], [0.76, 8.82, 23.06], [1.58, 6.3, 23.06], [6.26, 6.3, 2.33], [5.45, 8.82, 2.33], [8.59, 7.02, 3.5], [7.8, 9.54, 3.51], [6.24, 7.74, 4.63], [5.46, 5.22, 4.62], [8.59, 8.47, 5.79], [7.81, 5.95, 5.78], [5.47, 6.66, 6.91], [6.25, 9.19, 6.91], [7.81, 7.4, 8.06], [8.6, 9.92, 8.06], [5.45, 8.12, 9.18], [6.28, 5.6, 9.19], [8.6, 6.32, 10.37], [7.79, 8.85, 10.34], [6.24, 7.03, 11.42], [5.45, 9.54, 11.43], [8.32, 7.85, 12.69], [7.78, 5.27, 12.69], [6.24, 7.03, 13.97], [5.45, 9.54, 13.95], [7.79, 8.85, 15.04], [8.6, 6.32, 15.01], [5.45, 8.12, 16.2], [6.28, 5.6, 16.19], [7.81, 7.4, 17.32], [8.6, 9.92, 17.32], [5.47, 6.66, 18.47], [6.25, 9.19, 18.47], [8.59, 8.47, 19.59], [7.81, 5.95, 19.6], [6.24, 7.74, 20.76], [5.46, 5.22, 20.76], [8.59, 7.02, 21.88], [7.8, 9.54, 21.87], [5.44, 8.82, 23.06], [6.26, 6.3, 23.06], [6.26, 11.34, 2.32], [5.45, 13.87, 2.33], [8.59, 12.07, 3.51], [7.8, 14.59, 3.51], [6.25, 12.79, 4.63], [5.47, 10.26, 4.63], [8.59, 13.53, 5.78], [7.81, 11.0, 5.79], [5.46, 11.71, 6.91], [6.25, 14.23, 6.91], [7.8, 12.44, 8.07], [8.59, 14.98, 8.07], [5.46, 13.18, 9.19], [6.23, 10.65, 9.19], [8.61, 11.38, 10.36], [7.81, 13.9, 10.36], [6.28, 12.09, 11.42], [5.47, 14.61, 11.44], [8.58, 12.82, 12.69], [7.75, 10.33, 12.69], [6.28, 12.1, 13.96], [5.47, 14.61, 13.94], [7.81, 13.9, 15.02], [8.61, 11.38, 15.02], [5.46, 13.18, 16.19], [6.23, 10.65, 16.19], [7.8, 12.44, 17.31], [8.59, 14.98, 17.31], [5.46, 11.71, 18.47], [6.25, 14.23, 18.48], [8.59, 13.53, 19.6], [7.81, 11.0, 19.59], [6.25, 12.79, 20.76], [5.47, 10.26, 20.76], [8.59, 12.07, 21.87], [7.8, 14.59, 21.87], [5.45, 13.87, 23.06], [6.26, 11.34, 23.06], [1.45, 2.06, 12.7]], "top_of_the_easiest_route_A": [[0.76, 2.33, 0.0], [1.58, 4.86, 0.0], [3.11, 3.06, 1.25], [3.92, 0.54, 1.25], [3.11, 3.06, 24.13], [3.92, 0.54, 24.13], [0.76, 7.38, 0.0], [1.58, 9.9, 0.0], [3.11, 8.11, 1.25], [3.92, 5.59, 1.25], [3.11, 8.11, 24.13], [3.92, 5.59, 24.13], [5.45, 7.38, 0.0], [6.26, 9.9, 0.0], [7.79, 8.11, 1.25], [8.6, 5.59, 1.25], [7.79, 8.11, 24.13], [8.6, 5.59, 24.13], [5.45, 12.43, 0.0], [6.26, 14.95, 0.0], [7.79, 13.16, 1.25], [8.6, 10.64, 1.25], [7.79, 13.16, 24.13], [8.6, 10.64, 24.13], [1.58, 1.25, 2.32], [0.76, 3.77, 2.32], [3.9, 1.97, 3.5], [3.11, 4.49, 3.5], [1.55, 2.68, 4.62], [0.77, 0.16, 4.62], [3.89, 3.42, 5.79], [3.1, 0.9, 5.78], [0.76, 1.62, 6.9], [1.54, 4.13, 6.9], [3.09, 2.34, 8.09], [3.88, 4.86, 8.06], [0.74, 3.08, 9.19], [1.55, 0.5, 9.14], [3.95, 1.24, 10.33], [3.12, 3.82, 10.34], [0.73, 4.55, 11.57], [3.98, 2.7, 12.76], [3.23, 0.13, 12.76], [1.24, 3.08, 13.88], [3.22, 3.86, 15.11], [3.91, 1.28, 15.04], [0.79, 3.11, 16.27], [1.59, 0.57, 16.19], [3.14, 2.35, 17.32], [3.94, 4.89, 17.35], [0.8, 1.64, 18.46], [1.59, 4.16, 18.5], [3.92, 3.44, 19.6], [3.14, 0.92, 19.6], [1.57, 2.7, 20.76], [0.8, 0.18, 20.76], [3.92, 1.98, 21.88], [3.13, 4.5, 21.88], [0.77, 3.78, 23.06], [1.58, 1.25, 23.06], [1.58, 6.29, 2.32], [0.76, 8.82, 2.32], [3.9, 7.02, 3.51], [3.11, 9.54, 3.51], [1.55, 7.73, 4.62], [0.77, 5.21, 4.62], [3.89, 8.46, 5.78], [3.1, 5.94, 5.79], [0.77, 6.65, 6.91], [1.54, 9.17, 6.92], [3.1, 7.38, 8.07], [3.88, 9.91, 8.07], [0.76, 8.07, 9.17], [1.54, 5.54, 9.24], [3.9, 6.31, 10.37], [3.08, 8.82, 10.37], [1.58, 6.99, 11.45], [0.73, 9.4, 11.43], [3.94, 7.72, 12.7], [3.07, 5.16, 12.7], [1.56, 7.0, 13.96], [0.85, 9.56, 13.88], [3.1, 8.82, 15.02], [3.93, 6.34, 15.02], [0.79, 8.13, 16.18], [1.57, 5.6, 16.16], [3.14, 7.4, 17.32], [3.93, 9.92, 17.32], [0.81, 6.68, 18.46], [1.58, 9.21, 18.44], [3.92, 8.48, 19.6], [3.14, 5.97, 19.61], [1.57, 7.75, 20.76], [0.79, 5.22, 20.76], [3.92, 7.03, 21.88], [3.13, 9.55, 21.87], [0.77, 8.82, 23.06], [1.58, 6.3, 23.06], [6.26, 6.29, 2.32], [5.44, 8.82, 2.32], [8.58, 7.01, 3.5], [7.79, 9.54, 3.5], [6.23, 7.73, 4.62], [5.45, 5.21, 4.62], [8.57, 8.47, 5.78], [7.79, 5.94, 5.78], [5.45, 6.65, 6.9], [6.23, 9.18, 6.9], [7.78, 7.4, 8.05], [8.56, 9.92, 8.06], [5.44, 8.11, 9.18], [6.24, 5.57, 9.18], [8.49, 6.28, 10.3], [7.78, 8.83, 10.35], [6.22, 7.01, 11.43], [5.43, 9.53, 11.44], [8.4, 7.84, 12.67], [7.8, 5.25, 12.67], [6.27, 7.03, 13.96], [5.46, 9.55, 13.96], [7.83, 8.88, 15.03], [8.67, 6.34, 14.98], [5.51, 8.13, 16.18], [6.3, 5.62, 16.19], [7.83, 7.42, 17.32], [8.6, 9.94, 17.32], [5.48, 6.68, 18.48], [6.27, 9.2, 18.48], [8.6, 8.49, 19.6], [7.82, 5.96, 19.6], [6.26, 7.74, 20.76], [5.48, 5.22, 20.76], [8.6, 7.02, 21.88], [7.81, 9.55, 21.88], [5.45, 8.82, 23.06], [6.27, 6.3, 23.06], [6.26, 11.34, 2.32], [5.44, 13.86, 2.32], [8.58, 12.06, 3.5], [7.79, 14.59, 3.5], [6.24, 12.78, 4.62], [5.45, 10.26, 4.62], [8.58, 13.51, 5.77], [7.79, 10.99, 5.78], [5.44, 11.7, 6.9], [6.23, 14.22, 6.9], [7.79, 12.42, 8.07], [8.57, 14.96, 8.06], [5.43, 13.16, 9.18], [6.23, 10.63, 9.19], [8.59, 11.35, 10.37], [7.76, 13.86, 10.37], [6.21, 12.06, 11.44], [5.43, 14.59, 11.46], [8.58, 12.79, 12.73], [7.73, 10.31, 12.68], [6.28, 12.1, 13.96], [5.48, 14.63, 13.95], [7.83, 13.91, 15.02], [8.64, 11.39, 15.01], [5.48, 13.19, 16.21], [6.24, 10.66, 16.19], [7.83, 12.46, 17.31], [8.61, 15.0, 17.31], [5.48, 11.72, 18.48], [6.27, 14.25, 18.48], [8.61, 13.53, 19.59], [7.82, 11.01, 19.6], [6.26, 12.8, 20.76], [5.47, 10.27, 20.76], [8.6, 12.08, 21.88], [7.81, 14.6, 21.87], [5.45, 13.87, 23.06], [6.27, 11.35, 23.06], [1.49, 1.84, 11.65]]}, "run_times": ["search for forms and paths on the learned potential PET-MAD, 18 runs (95 to 176 atoms): 2 to 3,907 s each on 8 vCPUs (AMD EPYC, Intel Xeon).", "search for forms and paths on the learned potential PET-MAD, 2 runs (175 to 177 atoms): 3,177 to 9,472 s each on 16 vCPUs (AMD EPYC, Intel Xeon).", "force constants on the learned potential PET-MAD, from which DFT's optimiser starts, 11 runs (175 to 176 atoms): 43 to 250 s each on 8 vCPUs (Intel Xeon).", "r²SCAN relaxations of forms, paths and saddles in the DFT code, 15 runs (175 to 176 atoms): 12 to 135 s each on one H100.", "r²SCAN single point, with a search for lower electronic states, in the DFT code, 10 runs (175 to 176 atoms): 64 to 97 s each on one H100.", "PBEsol stresses of the perfect crystal, for its lattice, in the DFT code (2 atoms): 13 s on 16 vCPUs (AMD EPYC).", "PBEsol single point, with a search for lower electronic states, in the DFT code, 5 runs (175 to 176 atoms): 28 to 38 s each on one H100.", "RPBE stresses of the perfect crystal, for its lattice, in the DFT code (2 atoms): 13 s on 16 vCPUs (AMD EPYC).", "RPBE single point, with a search for lower electronic states, in the DFT code, 6 runs (175 to 176 atoms): 27 to 42 s each on one H100.", "r²SCAN single point, with a search for lower electronic states, in the DFT code (176 atoms): 61 s on one H200.", "PBEsol single point, with a search for lower electronic states, in the DFT code (176 atoms): 31 s on one H200.", "r²SCAN relaxations of forms, paths and saddles in the DFT code, 8 runs (95 to 96 atoms): 263 to 852 s each on 8 vCPUs (AMD EPYC 9755).", "r²SCAN single point, with a search for lower electronic states, in the DFT code, 8 runs (95 to 96 atoms): 676 to 1,363 s each on 8 vCPUs (AMD EPYC, AMD EPYC 9755).", "PBEsol single point, with a search for lower electronic states, in the DFT code, 5 runs (95 to 96 atoms): 238 to 610 s each on 8 vCPUs (AMD EPYC, AMD EPYC 9755).", "RPBE single point, with a search for lower electronic states, in the DFT code, 5 runs (95 to 96 atoms): 251 to 547 s each on 8 vCPUs (AMD EPYC, AMD EPYC 9755)."]}